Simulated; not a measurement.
{"formula": "BaSnTe2", "space_group": "P4/mmm", "property": "spin–orbit splittings at the band edges", "method": {"name": "r²SCAN with spin–orbit coupling", "program": "dft", "known_error": "In our tests on 11 semiconductors with no atom heavier than tellurium, r²SCAN's split-off energies were typically 5% under the measured ones (in Carrier and Wei, arXiv:cond-mat/0403409), while its gaps are usually too narrow, and its spin splittings have had only one test against measurement (Sakano et al., arXiv:1205.3005)."}, "notes": ["The bands, and so the gap, were made self-consistent with spin–orbit coupling, with no atom moved.", "The crystal has an inversion, which with time reversal keeps every level twofold, so no band's spins are split.", "The remaining notes are on the crystal's structure and ground state.", "Without spin–orbit coupling, a narrow gap in r²SCAN+rVV10 of a compound of Sb, Te, Hg or Tl can be too wide as well as too narrow.", "With spin–orbit coupling a gap in r²SCAN+rVV10 is usually too narrow, so it needn't be nearer the real one than the gap without."], "values": {"r²SCAN_gap_without_the_coupling_eV": 0.8, "r²SCAN_gap_with_the_coupling_eV": 0.56, "valence_top_at": "R", "conduction_bottom_at": "R", "valence_spin_splitting_meV": 0, "valence_spin_splitting_coefficient_α_eV_Å": 0, "conduction_split_off_energy_eV": 0.43, "conduction_spin_splitting_meV": 0, "conduction_spin_splitting_coefficient_α_eV_Å": 0}, "structure": {"cell": {"a": 4.753, "c": 6.727}, "sites": [["Ba", "1a", 0, 0, 0], ["Sn", "1d", 0.5, 0.5, 0.5], ["Te", "1b", 0, 0, 0.5], ["Te", "1c", 0.5, 0.5, 0]], "relaxed_in": "r²SCAN+rVV10", "starting_structure": "a calculated one from the Open Quantum Materials Database"}, "ground_state": {"method": "r²SCAN+rVV10", "program": "dft", "energy_above_hull_meV_per_atom": 97, "magnetic_order": "none"}, "notes_on_the_results": {"notes": ["Without the coupling, the conduction edge at R has three levels within 273 meV. With it, the second pair of levels there lies 373 meV higher than the first, and the third 568 meV higher. That fits one threefold level which the crystal field has split, with a split-off energy of 430 meV, though the levels' orbitals weren't examined.", "Without the coupling, the valence edge isn't a threefold level that lies clear of the other bands, so it gets no split-off energy.", "The remaining notes are on the crystal's structure and ground state.", "Another structure of this formula, one built by analogy with a form of BaSnS₂, in space group P2_1/c, lies 72 meV per atom below the crystal."]}, "run_times": {"this_property": ["r²SCAN single point, 2 runs (4 atoms): 11 s (64 k-points) and 13 s (256 k-points) on 4 vCPUs (Intel Xeon).", "r²SCAN single point with band energies, 2 runs (4 atoms, 150 k-points): 13 s (bands at 28 k-points) and 15 s (bands at 97 k-points) on 4 vCPUs (Intel Xeon).", "r²SCAN+SOC single point with band energies (4 atoms, 96 k-points, with a search for the band edges over many further k-points): 10 s on 16 vCPUs (Intel Xeon).", "Together these used 6.1 vCPU-minutes."]}}